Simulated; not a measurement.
{"material": "amorphous Mg₀.₈P₀.₂O₁.₃ on InAs", "family": "amorphous insulators on silicon, germanium and other cubic channels", "design": {"channel": "InAs", "host": "Mg", "guest": "P", "share": 0.2, "nitrogen": 0}, "what": "one periodic stack of amorphous Mg₀.₈P₀.₂O₁.₃ and InAs(001), with two interfaces", "formula": "In48Mg64As40O116P16", "method": "A stack is periodic, with two abrupt interfaces on InAs(001), and has no native oxide, interlayer, hydrogen or fixed charge. Both of the channel's faces end in In. The insulator has just enough extra anions to take the electrons of the faces' cut bonds. The insulator was melted and quenched between the faces by the learned potential PET-MAD, with every mass set to 25 u, under restraints that keep the channel whole, its back bonds free of anions, the anions apart and the film unpolarised. Then r²SCAN relaxed it for up to about eight steps at one k-point, with the channel's inner planes held, and lined up the two sides by the potentials at their atoms. The insulator's edges are medians over 6 cells of the glass alone, which PET-MAD quenched and r²SCAN relaxed. They are from PBE0 with 1/ε∞ of exact exchange, in one snapshot of PET-MAD's zero-point and 300 K vibrations. The channel's edges are HSE06's at r²SCAN's lattice, with the valence edge raised as spin–orbit coupling raises r²SCAN's. The code is our DFT code, but for the channel's lattice and spin–orbit shift and the glass's ε∞, which are VASP's.", "check_against_measurements": {"summary": "This method failed its check, against internal photoemission from one group on 12 channels and photoemission from seven groups on silicon. Between channels, a change in the insulator's conduction edge over the channel's valence edge was 0.68 eV off (root mean square), where 0.5 was allowed and predicting no change gives 0.70. A change of insulator was 0.69 eV off for electrons, against 0.64, and 0.87 for holes, against 0.92. Without silica, both were about twice as far off as predicting no change. Against internal photoemission, the conduction edges of insulators other than silica lay 0.5 eV too low on silicon, on average, and 0.5 eV too high on germanium. Barriers for holes were 0.7 eV too high on average, and Al₂O₃'s and HfO₂'s on silicon 0.9 to 2.3 eV too high. Nine of the alloy channels weren't compared, SiGe among them. The channel's gap, which the barrier for electrons subtracts, is unchecked, as are the density, the permittivity and the bonds.", "properties": {}}, "caveats": ["The potential feels no long-range field, and it sets where the ions near the interface end up, and so the interface's dipole. Melting eight pairs again in r²SCAN moved their mean barriers by up to 0.7 eV, and the standard errors leave that out.", "A stack has a gap if r²SCAN gives it over 0.3 eV at its one k-point. The others are averaged in, and the mean is unsound if they are the majority.", "By our own rule, a cell is partly crystallised if its cations' strongest Bragg peak is over half a perfect crystal's. Glassy ones have 0.15 to 0.4 of it, and some lie between.", "The hybrid's gaps of these glasses can miss those of real films by about 2 eV either way. Silica's is 9.9 eV against a measured 8.9 (Afanas'ev and Stesmans, 2000)."], "this_stack": {"electron_barrier_ev": 4.056, "hole_barrier_ev": 2.58, "r2scan_gap_at_one_k_point_ev": 1.314}, "mean_of_all_stacks": {"electron_barrier_ev": 3.631, "hole_barrier_ev": 3.005, "percent_with_a_gap": 100.0}, "partly_crystallised": false, "strongest_bragg_peak_of_the_cations": 0.188, "mean_atom_of_the_channel_faces": {"bonds_to_insulator_anions": 2.125, "bonds_to_insulator_cations": 0.5, "bonds_along_the_face": 0.0, "share_with_under_four_bonds": 0.062}, "largest_force_left_ev_angstrom": 0.116, "quench_ps": 15.0, "structure_from_learned_potential": {"lattice_angstrom": [[12.219, 0.0, 0.0], [0.0, 12.219, 0.0], [0.0, 0.0, 33.083]], "sites_fractional": [["In", 0.0198, 0.0301, 0.4605], ["In", 0.2892, 0.2788, 0.4623], ["In", 0.0184, 0.52, 0.4516], ["In", 0.2459, 0.7291, 0.4609], ["In", 0.5122, 0.0394, 0.4662], ["In", 0.7853, 0.2848, 0.4603], ["In", 0.509, 0.5118, 0.4664], ["In", 0.7279, 0.7467, 0.4535], ["As", 0.1413, 0.3765, 0.4156], ["As", 0.3813, 0.1345, 0.414], ["As", 0.1388, 0.8856, 0.4196], ["As", 0.3832, 0.6247, 0.4152], ["As", 0.6329, 0.3833, 0.4181], ["As", 0.8835, 0.1367, 0.4133], ["As", 0.6205, 0.899, 0.4171], ["As", 0.8788, 0.6401, 0.4119], ["In", 0.0083, 0.2571, 0.368], ["In", 0.2568, 0.0042, 0.3691], ["In", 0.0116, 0.7639, 0.3693], ["In", 0.2571, 0.5055, 0.3681], ["In", 0.5108, 0.2573, 0.3693], ["In", 0.7566, 0.0091, 0.369], ["In", 0.5024, 0.7581, 0.3702], ["In", 0.7543, 0.5037, 0.369], ["As", 0.125, 0.125, 0.3232], ["As", 0.375, 0.375, 0.3232], ["As", 0.125, 0.625, 0.3232], ["As", 0.375, 0.875, 0.3232], ["As", 0.625, 0.125, 0.3232], ["As", 0.875, 0.375, 0.3232], ["As", 0.625, 0.625, 0.3232], ["As", 0.875, 0.875, 0.3232], ["In", 0.0, 0.0, 0.277], ["In", 0.25, 0.25, 0.277], ["In", 0.0, 0.5, 0.277], ["In", 0.25, 0.75, 0.277], ["In", 0.5, 0.0, 0.277], ["In", 0.75, 0.25, 0.277], ["In", 0.5, 0.5, 0.277], ["In", 0.75, 0.75, 0.277], ["As", 0.125, 0.375, 0.2308], ["As", 0.375, 0.125, 0.2308], ["As", 0.125, 0.875, 0.2308], ["As", 0.375, 0.625, 0.2308], ["As", 0.625, 0.375, 0.2308], ["As", 0.875, 0.125, 0.2308], ["As", 0.625, 0.875, 0.2308], ["As", 0.875, 0.625, 0.2308], ["In", 0.0, 0.25, 0.1847], ["In", 0.25, 0.0, 0.1847], ["In", 0.0, 0.75, 0.1847], ["In", 0.25, 0.5, 0.1847], ["In", 0.5, 0.25, 0.1847], ["In", 0.75, 0.0, 0.1847], ["In", 0.5, 0.75, 0.1847], ["In", 0.75, 0.5, 0.1847], ["As", 0.125, 0.125, 0.1385], ["As", 0.375, 0.375, 0.1385], ["As", 0.125, 0.625, 0.1385], ["As", 0.375, 0.875, 0.1385], ["As", 0.625, 0.125, 0.1385], ["As", 0.875, 0.375, 0.1385], ["As", 0.625, 0.625, 0.1385], ["As", 0.875, 0.875, 0.1385], ["In", 0.9978, 0.0014, 0.0932], ["In", 0.2521, 0.2502, 0.0921], ["In", 0.0005, 0.5016, 0.092], ["In", 0.2495, 0.7494, 0.0926], ["In", 0.509, 0.9935, 0.0931], ["In", 0.7434, 0.2547, 0.0923], ["In", 0.4988, 0.5014, 0.0948], ["In", 0.7524, 0.7503, 0.0924], ["As", 0.1345, 0.3858, 0.0465], ["As", 0.3894, 0.1241, 0.0486], ["As", 0.1114, 0.8639, 0.0448], ["As", 0.3935, 0.6429, 0.0494], ["As", 0.6004, 0.363, 0.049], ["As", 0.8838, 0.1379, 0.0463], ["As", 0.6446, 0.8871, 0.0438], ["As", 0.8735, 0.6242, 0.0446], ["In", 0.0209, 0.2514, 0.0012], ["In", 0.2277, 0.0213, 0.0167], ["In", 0.9748, 0.7621, 0.9939], ["In", 0.2855, 0.5004, 0.0077], ["In", 0.4655, 0.2578, 0.9911], ["In", 0.794, 0.9972, 0.9979], ["In", 0.542, 0.7397, 0.002], ["In", 0.7164, 0.5084, 0.0116], ["O", 0.2341, 0.5822, 0.5737], ["P", 0.0534, 0.8969, 0.5835], ["O", 0.212, 0.2947, 0.8937], ["O", 0.7568, 0.0507, 0.6609], ["Mg", 0.3301, 0.6984, 0.5947], ["Mg", 0.1908, 0.7368, 0.8494], ["Mg", 0.3794, 0.4509, 0.8422], ["O", 0.6984, 0.5303, 0.7481], ["O", 0.0984, 0.5554, 0.6865], ["Mg", 0.9344, 0.4984, 0.6629], ["O", 0.6014, 0.9184, 0.8045], ["P", 0.6272, 0.4497, 0.5556], ["O", 0.0537, 0.4243, 0.6256], ["O", 0.6244, 0.6295, 0.4756], ["Mg", 0.5589, 0.2919, 0.6178], ["Mg", 0.6676, 0.8757, 0.6777], ["O", 0.1612, 0.8977, 0.864], ["O", 0.7688, 0.5201, 0.662], ["O", 0.0346, 0.6637, 0.8559], ["O", 0.5025, 0.5223, 0.6971], ["O", 0.5484, 0.7996, 0.5364], ["O", 0.5959, 0.7167, 0.8269], ["Mg", 0.421, 0.8924, 0.7299], ["O", 0.7345, 0.0156, 0.563], ["Mg", 0.4058, 0.0799, 0.5489], ["P", 0.5349, 0.9091, 0.9213], ["O", 0.379, 0.5052, 0.8982], ["O", 0.7345, 0.5095, 0.5452], ["Mg", 0.521, 0.512, 0.9345], ["Mg", 0.6996, 0.8636, 0.5553], ["O", 0.5407, 0.1385, 0.5158], ["O", 0.3157, 0.198, 0.5165], ["O", 0.9285, 0.9371, 0.4986], ["Mg", 0.6581, 0.6597, 0.5333], ["O", 0.6455, 0.8781, 0.9008], ["Mg", 0.27, 0.7102, 0.7491], ["O", 0.1728, 0.7564, 0.7922], ["Mg", 0.3876, 0.2874, 0.7632], ["Mg", 0.3421, 0.3582, 0.919], ["O", 0.9737, 0.3727, 0.5591], ["Mg", 0.8725, 0.7013, 0.5957], ["Mg", 0.2814, 0.0843, 0.7022], ["O", 0.9234, 0.5749, 0.807], ["O", 0.5028, 0.5369, 0.821], ["Mg", 0.8688, 0.8536, 0.7403], ["Mg", 0.5743, 0.7466, 0.6193], ["Mg", 0.7691, 0.4088, 0.8654], ["O", 0.9184, 0.6935, 0.7337], ["Mg", 0.4189, 0.1009, 0.8991], ["Mg", 0.8883, 0.4934, 0.5353], ["Mg", 0.124, 0.8877, 0.7602], ["P", 0.5042, 0.3976, 0.7074], ["P", 0.9832, 0.5476, 0.8463], ["P", 0.7146, 0.3343, 0.9425], ["O", 0.7999, 0.2497, 0.7062], ["O", 0.294, 0.458, 0.643], ["O", 0.0409, 0.0186, 0.5699], ["Mg", 0.3212, 0.9241, 0.8478], ["Mg", 0.7504, 0.4101, 0.7052], ["O", 0.7109, 0.7253, 0.5883], ["O", 0.0836, 0.816, 0.5493], ["O", 0.2595, 0.6938, 0.6465], ["P", 0.5864, 0.6035, 0.847], ["O", 0.3712, 0.2024, 0.942], ["O", 0.2873, 0.3578, 0.8055], ["O", 0.6982, 0.7919, 0.7555], ["Mg", 0.8008, 0.6799, 0.6788], ["O", 0.9744, 0.2664, 0.8619], ["O", 0.0139, 0.0409, 0.8757], ["P", 0.1396, 0.6151, 0.9384], ["O", 0.3935, 0.3414, 0.7039], ["O", 0.8871, 0.1348, 0.814], ["O", 0.5891, 0.3492, 0.6779], ["O", 0.1374, 0.0186, 0.7217], ["Mg", 0.0306, 0.7045, 0.6909], ["O", 0.3526, 0.758, 0.8493], ["Mg", 0.2233, 0.8382, 0.6649], ["O", 0.5677, 0.1588, 0.8758], ["Mg", 0.9688, 0.2735, 0.5124], ["Mg", 0.7933, 0.2097, 0.6469], ["O", 0.8447, 0.8499, 0.9701], ["O", 0.4043, 0.4153, 0.9726], ["O", 0.6246, 0.3346, 0.8388], ["O", 0.6941, 0.5414, 0.8426], ["O", 0.2687, 0.0785, 0.5817], ["O", 0.4062, 0.388, 0.4846], ["O", 0.8043, 0.0616, 0.9361], ["O", 0.7793, 0.2731, 0.909], ["P", 0.4276, 0.8347, 0.5352], ["Mg", 0.9461, 0.2978, 0.7298], ["O", 0.2789, 0.5667, 0.7221], ["O", 0.5337, 0.5234, 0.5394], ["O", 0.8471, 0.8572, 0.8644], ["O", 0.9345, 0.8646, 0.5978], ["O", 0.1153, 0.6375, 0.4842], ["O", 0.1369, 0.8928, 0.6177], ["O", 0.345, 0.9413, 0.6794], ["O", 0.0475, 0.1972, 0.7063], ["Mg", 0.8783, 0.0426, 0.538], ["Mg", 0.069, 0.3696, 0.8958], ["O", 0.6845, 0.208, 0.6049], ["O", 0.4473, 0.9397, 0.8901], ["O", 0.0241, 0.6751, 0.9412], ["Mg", 0.0193, 0.7044, 0.7837], ["O", 0.4797, 0.1018, 0.6063], ["O", 0.5997, 0.5955, 0.9786], ["P", 0.9236, 0.2543, 0.8192], ["O", 0.6213, 0.3372, 0.535], ["O", 0.3311, 0.0891, 0.8486], ["O", 0.9418, 0.6556, 0.6452], ["O", 0.3454, 0.143, 0.7489], ["O", 0.5585, 0.0148, 0.9453], ["O", 0.4385, 0.7351, 0.7464], ["Mg", 0.3669, 0.5868, 0.6693], ["O", 0.0111, 0.2857, 0.7867], ["O", 0.3511, 0.7501, 0.5155], ["P", 0.0358, 0.075, 0.7029], ["Mg", 0.7858, 0.0956, 0.7183], ["Mg", 0.8061, 0.9123, 0.917], ["O", 0.0718, 0.1612, 0.4971], ["O", 0.2495, 0.1819, 0.6571], ["O", 0.6323, 0.2476, 0.9599], ["O", 0.5496, 0.6248, 0.8905], ["Mg", 0.1134, 0.6464, 0.5435], ["Mg", 0.9285, 0.9767, 0.8264], ["O", 0.1618, 0.1568, 0.9946], ["Mg", 0.8569, 0.5555, 0.7547], ["O", 0.9106, 0.4063, 0.4833], ["Mg", 0.4546, 0.7852, 0.8041], ["O", 0.1099, 0.5482, 0.7633], ["O", 0.9328, 0.0273, 0.7225], ["Mg", 0.1435, 0.0951, 0.6198], ["Mg", 0.6438, 0.0516, 0.6144], ["P", 0.0153, 0.3255, 0.6001], ["O", 0.4979, 0.2029, 0.8054], ["O", 0.1694, 0.3896, 0.7242], ["Mg", 0.9216, 0.1678, 0.9066], ["O", 0.7906, 0.3818, 0.9747], ["O", 0.9502, 0.6366, 0.5476], ["Mg", 0.3722, 0.4756, 0.5912], ["O", 0.5787, 0.9039, 0.6297], ["O", 0.9077, 0.5038, 0.8791], ["O", 0.7553, 0.9843, 0.7602], ["O", 0.1823, 0.0304, 0.9215], ["Mg", 0.1707, 0.5519, 0.6292], ["Mg", 0.1337, 0.397, 0.7905], ["O", 0.4172, 0.9467, 0.5135], ["O", 0.9239, 0.2691, 0.6228], ["Mg", 0.2503, 0.3332, 0.6758], ["O", 0.4649, 0.6209, 0.6181], ["P", 0.0995, 0.9656, 0.8968], ["O", 0.1234, 0.4958, 0.9285], ["O", 0.5322, 0.3773, 0.7522], ["O", 0.2123, 0.6781, 0.9078], ["O", 0.8257, 0.1955, 0.5145], ["O", 0.8299, 0.3376, 0.8154], ["Mg", 0.4034, 0.0727, 0.7948], ["Mg", 0.6847, 0.1763, 0.5461], ["Mg", 0.3461, 0.1957, 0.6109], ["O", 0.0791, 0.4669, 0.8417], ["Mg", 0.458, 0.2892, 0.5272], ["O", 0.774, 0.7719, 0.5129], ["Mg", 0.1768, 0.1464, 0.5408], ["O", 0.6329, 0.7063, 0.6752], ["Mg", 0.6641, 0.1262, 0.9216], ["Mg", 0.2769, 0.2366, 0.8455], ["O", 0.1514, 0.79, 0.7137], ["Mg", 0.6338, 0.4452, 0.792], ["O", 0.3711, 0.9198, 0.7876], ["Mg", 0.4277, 0.9609, 0.6277], ["O", 0.8242, 0.8419, 0.6824], ["O", 0.5777, 0.939, 0.7271], ["Mg", 0.8843, 0.9547, 0.649], ["O", 0.0245, 0.0442, 0.6573], ["P", 0.5356, 0.2505, 0.8458], ["Mg", 0.3781, 0.6658, 0.8949], ["O", 0.0242, 0.2524, 0.9399], ["P", 0.655, 0.9088, 0.7627], ["O", 0.4224, 0.3214, 0.5859], ["O", 0.1919, 0.6272, 0.9807], ["Mg", 0.6157, 0.5478, 0.6477], ["O", 0.6518, 0.4243, 0.9203], ["O", 0.0327, 0.8853, 0.9228], ["O", 0.3891, 0.8474, 0.58], ["O", 0.4336, 0.3062, 0.8658], ["Mg", 0.6933, 0.8334, 0.8454], ["Mg", 0.5887, 0.6568, 0.731], ["O", 0.9092, 0.4441, 0.7183], ["O", 0.4895, 0.8126, 0.9466], ["Mg", 0.9653, 0.7649, 0.8923], ["P", 0.1637, 0.5153, 0.7235], ["Mg", 0.1892, 0.1852, 0.9368], ["Mg", 0.9355, 0.7845, 0.5159], ["O", 0.6156, 0.4398, 0.6014], ["O", 0.977, 0.8718, 0.7853], ["O", 0.106, 0.2424, 0.5885]]}, "structure_after_r2scan": {"lattice_angstrom": [[12.219, 0.0, 0.0], [0.0, 12.219, 0.0], [0.0, 0.0, 33.083]], "sites_fractional": [["In", 0.0096, 0.0198, 0.4602], ["In", 0.28, 0.2705, 0.4605], ["In", 0.0068, 0.5114, 0.4517], ["In", 0.2349, 0.7194, 0.4602], ["In", 0.5007, 0.027, 0.4672], ["In", 0.7737, 0.2761, 0.46], ["In", 0.4988, 0.505, 0.4675], ["In", 0.7186, 0.7446, 0.4552], ["As", 0.1338, 0.3729, 0.4152], ["As", 0.3777, 0.1278, 0.4134], ["As", 0.1346, 0.8801, 0.4196], ["As", 0.3774, 0.6204, 0.4152], ["As", 0.6258, 0.3798, 0.4183], ["As", 0.8775, 0.1319, 0.4129], ["As", 0.6143, 0.8952, 0.417], ["As", 0.8714, 0.6382, 0.4131], ["In", 0.0035, 0.2525, 0.3684], ["In", 0.2526, 0.0001, 0.3693], ["In", 0.007, 0.7592, 0.3702], ["In", 0.2528, 0.5016, 0.3685], ["In", 0.5071, 0.2534, 0.3699], ["In", 0.7523, 0.0047, 0.3692], ["In", 0.4982, 0.7536, 0.3707], ["In", 0.7503, 0.4999, 0.3701], ["As", 0.125, 0.125, 0.3232], ["As", 0.375, 0.375, 0.3232], ["As", 0.125, 0.625, 0.3232], ["As", 0.375, 0.875, 0.3232], ["As", 0.625, 0.125, 0.3232], ["As", 0.875, 0.375, 0.3232], ["As", 0.625, 0.625, 0.3232], ["As", 0.875, 0.875, 0.3232], ["In", 0.0, 0.0, 0.277], ["In", 0.25, 0.25, 0.277], ["In", 0.0, 0.5, 0.277], ["In", 0.25, 0.75, 0.277], ["In", 0.5, 0.0, 0.277], ["In", 0.75, 0.25, 0.277], ["In", 0.5, 0.5, 0.277], ["In", 0.75, 0.75, 0.277], ["As", 0.125, 0.375, 0.2308], ["As", 0.375, 0.125, 0.2308], ["As", 0.125, 0.875, 0.2308], ["As", 0.375, 0.625, 0.2308], ["As", 0.625, 0.375, 0.2308], ["As", 0.875, 0.125, 0.2308], ["As", 0.625, 0.875, 0.2308], ["As", 0.875, 0.625, 0.2308], ["In", 0.0, 0.25, 0.1847], ["In", 0.25, 0.0, 0.1847], ["In", 0.0, 0.75, 0.1847], ["In", 0.25, 0.5, 0.1847], ["In", 0.5, 0.25, 0.1847], ["In", 0.75, 0.0, 0.1847], ["In", 0.5, 0.75, 0.1847], ["In", 0.75, 0.5, 0.1847], ["As", 0.125, 0.125, 0.1385], ["As", 0.375, 0.375, 0.1385], ["As", 0.125, 0.625, 0.1385], ["As", 0.375, 0.875, 0.1385], ["As", 0.625, 0.125, 0.1385], ["As", 0.875, 0.375, 0.1385], ["As", 0.625, 0.625, 0.1385], ["As", 0.875, 0.875, 0.1385], ["In", 0.9973, 0.0003, 0.0919], ["In", 0.25, 0.2498, 0.0921], ["In", 0.9972, 0.5038, 0.0912], ["In", 0.2479, 0.7493, 0.0918], ["In", 0.5092, 0.9921, 0.093], ["In", 0.742, 0.255, 0.0916], ["In", 0.4997, 0.4996, 0.0941], ["In", 0.7542, 0.747, 0.0911], ["As", 0.1275, 0.3798, 0.0466], ["As", 0.384, 0.1196, 0.0491], ["As", 0.107, 0.859, 0.0428], ["As", 0.3852, 0.6341, 0.0483], ["As", 0.5944, 0.3562, 0.0482], ["As", 0.8754, 0.1304, 0.0454], ["As", 0.6363, 0.8784, 0.0434], ["As", 0.8708, 0.621, 0.0415], ["In", 0.0135, 0.2442, 0.0012], ["In", 0.2249, 0.0156, 0.0148], ["In", 0.9728, 0.7615, 0.9889], ["In", 0.2764, 0.4907, 0.0065], ["In", 0.4525, 0.2439, 0.9895], ["In", 0.7822, 0.9872, 0.9977], ["In", 0.5347, 0.7275, 0.0016], ["In", 0.7123, 0.4998, 0.0097], ["O", 0.2138, 0.5647, 0.5732], ["P", 0.0358, 0.8823, 0.582], ["O", 0.1939, 0.2737, 0.8931], ["O", 0.7362, 0.0282, 0.6597], ["Mg", 0.3102, 0.6802, 0.5946], ["Mg", 0.1685, 0.7162, 0.8483], ["Mg", 0.357, 0.4298, 0.8413], ["O", 0.6747, 0.5102, 0.7473], ["O", 0.0772, 0.5357, 0.6871], ["Mg", 0.9153, 0.4787, 0.664], ["O", 0.5829, 0.9004, 0.8033], ["P", 0.6142, 0.437, 0.5541], ["O", 0.0319, 0.4043, 0.6263], ["O", 0.6182, 0.6212, 0.4742], ["Mg", 0.5442, 0.2824, 0.6177], ["Mg", 0.6508, 0.8592, 0.6752], ["O", 0.1411, 0.8766, 0.8662], ["O", 0.7504, 0.5002, 0.6622], ["O", 0.0122, 0.6419, 0.8537], ["O", 0.4785, 0.5047, 0.697], ["O", 0.5333, 0.7849, 0.5358], ["O", 0.5728, 0.699, 0.8268], ["Mg", 0.401, 0.8741, 0.7296], ["O", 0.7173, 0.002, 0.5621], ["Mg", 0.3885, 0.0655, 0.5482], ["P", 0.5154, 0.8936, 0.9213], ["O", 0.3585, 0.4844, 0.8975], ["O", 0.7224, 0.4949, 0.5439], ["Mg", 0.5045, 0.496, 0.9347], ["Mg", 0.6789, 0.849, 0.5595], ["O", 0.5261, 0.1258, 0.5163], ["O", 0.3039, 0.1882, 0.5142], ["O", 0.9123, 0.9247, 0.4953], ["Mg", 0.6466, 0.647, 0.5328], ["O", 0.6255, 0.8609, 0.9008], ["Mg", 0.2474, 0.6936, 0.7479], ["O", 0.1508, 0.7392, 0.7914], ["Mg", 0.3661, 0.2651, 0.7616], ["Mg", 0.3236, 0.3387, 0.9186], ["O", 0.956, 0.3578, 0.5588], ["Mg", 0.8568, 0.6826, 0.5944], ["Mg", 0.263, 0.0638, 0.701], ["O", 0.9013, 0.549, 0.8058], ["O", 0.4792, 0.52, 0.8211], ["Mg", 0.8475, 0.8307, 0.7398], ["Mg", 0.5553, 0.7229, 0.6187], ["Mg", 0.7463, 0.3887, 0.8641], ["O", 0.8978, 0.6716, 0.733], ["Mg", 0.4031, 0.0829, 0.8984], ["Mg", 0.8754, 0.4791, 0.5343], ["Mg", 0.0999, 0.87, 0.7591], ["P", 0.4818, 0.3802, 0.7068], ["P", 0.9609, 0.5244, 0.8452], ["P", 0.699, 0.3179, 0.9425], ["O", 0.779, 0.2277, 0.7051], ["O", 0.2699, 0.4401, 0.643], ["O", 0.0178, 0.003, 0.5687], ["Mg", 0.3005, 0.9031, 0.8476], ["Mg", 0.7295, 0.3882, 0.7046], ["O", 0.6943, 0.704, 0.5886], ["O", 0.0675, 0.8037, 0.5472], ["O", 0.2373, 0.6762, 0.6459], ["P", 0.5635, 0.5861, 0.8471], ["O", 0.3564, 0.1846, 0.9415], ["O", 0.2667, 0.3351, 0.8044], ["O", 0.6763, 0.768, 0.7554], ["Mg", 0.7805, 0.6602, 0.6768], ["O", 0.9595, 0.2396, 0.8623], ["O", 0.9904, 0.0132, 0.8795], ["P", 0.1198, 0.5915, 0.9378], ["O", 0.374, 0.3196, 0.7015], ["O", 0.8708, 0.1085, 0.8148], ["O", 0.5703, 0.3367, 0.6773], ["O", 0.1181, 0.0012, 0.7207], ["Mg", 0.0095, 0.6851, 0.6902], ["O", 0.3297, 0.737, 0.8485], ["Mg", 0.2016, 0.8214, 0.6639], ["O", 0.5509, 0.1409, 0.8746], ["Mg", 0.9543, 0.2595, 0.512], ["Mg", 0.7756, 0.1882, 0.646], ["O", 0.8284, 0.8375, 0.971], ["O", 0.3919, 0.4009, 0.9717], ["O", 0.6036, 0.3176, 0.8373], ["O", 0.6709, 0.5236, 0.8424], ["O", 0.2496, 0.0678, 0.5794], ["O", 0.3973, 0.3772, 0.4831], ["O", 0.7858, 0.0443, 0.9357], ["O", 0.7611, 0.2551, 0.9087], ["P", 0.4126, 0.8189, 0.5343], ["Mg", 0.9231, 0.2747, 0.7303], ["O", 0.2578, 0.5488, 0.7223], ["O", 0.5234, 0.5131, 0.5372], ["O", 0.8261, 0.8339, 0.8652], ["O", 0.9187, 0.8446, 0.5968], ["O", 0.1063, 0.6265, 0.4829], ["O", 0.1214, 0.8794, 0.6155], ["O", 0.3272, 0.9206, 0.6781], ["O", 0.0274, 0.1802, 0.705], ["Mg", 0.8599, 0.0258, 0.5363], ["Mg", 0.0506, 0.3481, 0.8955], ["O", 0.6645, 0.1924, 0.6048], ["O", 0.4271, 0.9199, 0.89], ["O", 0.0029, 0.6478, 0.9406], ["Mg", 0.9986, 0.6818, 0.7833], ["O", 0.4603, 0.0787, 0.6051], ["O", 0.5907, 0.5831, 0.9776], ["P", 0.9064, 0.2282, 0.82], ["O", 0.6074, 0.3246, 0.5335], ["O", 0.3107, 0.0683, 0.8487], ["O", 0.924, 0.634, 0.6439], ["O", 0.3299, 0.1191, 0.7475], ["O", 0.538, 0.0019, 0.9438], ["O", 0.4162, 0.7159, 0.7452], ["Mg", 0.3436, 0.5689, 0.6694], ["O", 0.992, 0.2601, 0.7868], ["O", 0.339, 0.7344, 0.5133], ["P", 0.0168, 0.0578, 0.7016], ["Mg", 0.7644, 0.0737, 0.7174], ["Mg", 0.7839, 0.8929, 0.9175], ["O", 0.0605, 0.1526, 0.4956], ["O", 0.2298, 0.1621, 0.6563], ["O", 0.6185, 0.2308, 0.961], ["O", 0.5275, 0.608, 0.8906], ["Mg", 0.0986, 0.6345, 0.5423], ["Mg", 0.9089, 0.952, 0.8272], ["O", 0.156, 0.1526, 0.9949], ["Mg", 0.8331, 0.5352, 0.7539], ["O", 0.9002, 0.3943, 0.4821], ["Mg", 0.4314, 0.7632, 0.8032], ["O", 0.0902, 0.5287, 0.7639], ["O", 0.9137, 0.0095, 0.721], ["Mg", 0.1246, 0.0786, 0.6178], ["Mg", 0.6235, 0.0361, 0.6133], ["P", 0.9956, 0.3076, 0.5996], ["O", 0.4781, 0.1831, 0.8046], ["O", 0.1507, 0.3704, 0.7246], ["Mg", 0.9023, 0.1478, 0.908], ["O", 0.7773, 0.3669, 0.9735], ["O", 0.9358, 0.6228, 0.545], ["Mg", 0.3498, 0.4575, 0.5923], ["O", 0.565, 0.8823, 0.6257], ["O", 0.8851, 0.4836, 0.8785], ["O", 0.7366, 0.9597, 0.7582], ["O", 0.1575, 0.0066, 0.9258], ["Mg", 0.1472, 0.5344, 0.6289], ["Mg", 0.1126, 0.3746, 0.7897], ["O", 0.4024, 0.9318, 0.5129], ["O", 0.9044, 0.2463, 0.6203], ["Mg", 0.2264, 0.3137, 0.6751], ["O", 0.4428, 0.6001, 0.6174], ["P", 0.0789, 0.9403, 0.8997], ["O", 0.1063, 0.4705, 0.9301], ["O", 0.508, 0.3583, 0.7516], ["O", 0.1888, 0.6526, 0.9057], ["O", 0.8106, 0.1817, 0.513], ["O", 0.812, 0.31, 0.8168], ["Mg", 0.3847, 0.0517, 0.7946], ["Mg", 0.6701, 0.1628, 0.546], ["Mg", 0.3314, 0.1764, 0.6118], ["O", 0.0572, 0.4437, 0.8416], ["Mg", 0.4444, 0.2766, 0.5266], ["O", 0.7593, 0.7648, 0.5151], ["Mg", 0.165, 0.1433, 0.5393], ["O", 0.6134, 0.6863, 0.6741], ["Mg", 0.6462, 0.1116, 0.9209], ["Mg", 0.2569, 0.2157, 0.8449], ["O", 0.1282, 0.773, 0.7126], ["Mg", 0.6062, 0.4298, 0.7913], ["O", 0.3517, 0.8994, 0.7875], ["Mg", 0.4121, 0.9379, 0.6266], ["O", 0.8061, 0.8209, 0.6813], ["O", 0.5586, 0.9155, 0.7256], ["Mg", 0.8676, 0.9348, 0.6487], ["O", 0.0065, 0.0261, 0.6561], ["P", 0.5163, 0.2318, 0.8446], ["Mg", 0.3538, 0.6428, 0.8934], ["O", 0.0078, 0.2323, 0.9401], ["P", 0.6353, 0.886, 0.7616], ["O", 0.4064, 0.3044, 0.5859], ["O", 0.1757, 0.6113, 0.9791], ["Mg", 0.5975, 0.5267, 0.6483], ["O", 0.6334, 0.4063, 0.9206], ["O", 0.0156, 0.8542, 0.9252], ["O", 0.3705, 0.8286, 0.5787], ["O", 0.4137, 0.2858, 0.8648], ["Mg", 0.6707, 0.8155, 0.8452], ["Mg", 0.5669, 0.6389, 0.73], ["O", 0.8875, 0.4214, 0.719], ["O", 0.4724, 0.8005, 0.9484], ["Mg", 0.9415, 0.7376, 0.8918], ["P", 0.1434, 0.4961, 0.7239], ["Mg", 0.1701, 0.1657, 0.9359], ["Mg", 0.9206, 0.7741, 0.5158], ["O", 0.6004, 0.4271, 0.5997], ["O", 0.9546, 0.8501, 0.7849], ["O", 0.0888, 0.2283, 0.5874]]}, "definitions": "The barrier for holes is the channel's valence edge less the insulator's, and that for electrons is the insulator's conduction edge less the channel's. By our own rule, the glass's valence edge passes over one filled level for every 20 anions, which in oxides usually puts it 0.2 to 0.7 eV under the highest, and with nitrogen can put it further. Its conduction edge passes over up to as many empty levels that are spread over fewer than ten atoms.", "run_times": ["r²SCAN and HSE06 on the channel's crystal in our DFT code (8 atoms): 52 s on 16 vCPUs (AMD EPYC).", "melt, quench and vibrations of the glass with PET-MAD, 6 runs (115 atoms): 2,788 to 2,899 s each on 4 vCPUs (AMD EPYC).", "r²SCAN relaxation of the glass in our DFT code, 6 runs (115 atoms): 151 to 711 s each on 16 vCPUs (AMD EPYC, Intel Xeon).", "levels of the glass in our DFT code, once with HSE06 and twice with dielectric-dependent PBE0, 6 runs (115 atoms): 219 to 520 s each on 16 vCPUs (AMD EPYC, Intel Xeon).", "melt and quench of the insulator on the channel with PET-MAD, 10 runs (284 atoms): 658 to 1,553 s each on 16 vCPUs (AMD EPYC, Intel Xeon).", "r²SCAN relaxation of the stack in our DFT code, 10 runs (284 atoms): 300 to 1,364 s each on 16 vCPUs (AMD EPYC, Intel Xeon)."]}